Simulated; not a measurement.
{"series": "Exchange of hydroxide, oxide or water for Cl⁻, and a proton, to give Cr(VI) with 2 × chloride, at a net charge of q", "what_changes": "the net charge q, by protons", "about": "These values are gathered from the members' own records, and the series may have further members that aren't given here. A pair of members is compared in the methods that have both. The methods disagree on it if two put it in opposite orders, each by more than any stated margin, and it's otherwise too close to tell if one is within that margin. Signs are counted likewise. A percentage is null where the mean size is within the margin. Agreement between methods doesn't show that they're right.", "quantities": [{"quantity": "log₁₀ K of exchange, with no outer waters", "methods_and_checks": ["Single points in def2-TZVPD and SMD water, with any CCSD(T) in a local approximation (DLPNO) and near its basis limit, on B3LYP-D4's structures and vibrations of the lowest forms that a learned potential proposed, at 25 °C. Each species' form was chosen by ωB97M-V, allowing for outer waters, and so needn't be its lowest without them, or in another method. We found too few measured constants of this sort to check it. As a rough guide, this is the check of our binding constants. Against 553 binding constants that were measured, or follow from measured constants, ωB97M-V's values with no outer waters were 9.3 powers of ten off on average (185% of their mean size), with a mean error of +9.3.", "The local approximation can err more for a metal's oxo ions than for other species. On seven such reactions it was within 0.04 eV of canonical CCSD(T) for four, and off by 1.0, 2.2 and 2.3 powers of ten for the rest, the last being for HMnO₄'s pKa with no outer waters, which it puts at −2.0 against the canonical −4.3 (about 50% off)."], "members": [{"member": "q = 0", "note": "[CrO₂Cl(OH)] + Cl⁻ + H₂O + H⁺ ⇌ [CrO₂Cl₂(H₂O)₂]. Its record lists a doubt.", "ωB97M-V": -4.8, "PBE0-D3(BJ)": -3.6, "r²SCAN-D4": -3.4, "LC-ωPBE-D3(BJ)": -2.7}, {"member": "q = −1", "note": "[CrO₃Cl]⁻ + Cl⁻ + H⁺ ⇌ [CrO₂Cl₂(OH)]⁻. Its record lists a doubt.", "ωB97M-V": -10.2, "PBE0-D3(BJ)": -8.0, "r²SCAN-D4": -8.4, "LC-ωPBE-D3(BJ)": -7.9}]}, {"quantity": "the product's shortest bond from the centre to that ligand, in Å", "methods_and_checks": ["B3LYP-D4 in C-PCM water, with no outer waters. Each species' form was chosen by ωB97M-V, allowing for outer waters, and so needn't be its lowest without them, or in another method."], "members": [{"member": "q = 0", "note": "In [CrO₂Cl₂(H₂O)₂].", "B3LYP-D4": 2.276}, {"member": "q = −1", "note": "In [CrO₂Cl₂(OH)]⁻.", "B3LYP-D4": 2.304}]}]}